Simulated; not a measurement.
{"formula": "MgAu8Zn2", "space_group": "C2/m", "property": "Mössbauer parameters", "of": {"nucleus": "197Au"}, "method": {"name": "r²SCAN", "program": "dft", "known_error": "Those of linear gold(I) were 11 to 38% too small, and those of square-planar gold(III) up to 1.9 mm/s off, most of all where the measured one is near zero."}, "notes": ["Spin–orbit coupling is left out, which can move the gradients at and beside Au. In our tests it moved some heavy elements' by next to nothing, and Bi's in Bi₂Se₃ by over half.", "Where the asymmetry is near 1, the signs and Vzz's axis say little."], "caution": "Some of these results are doubtful; see the notes after them.", "structure": {"cell": {"a": 14.537, "b": 4.084, "c": 6.636, "beta": 110.02}, "sites": [["Mg", "2a", 0, 0, 0], ["Au", "4i", 0.1042, 0, 0.4577], ["Au", "4i", 0.1771, 0, 0.9222], ["Au", "4i", 0.3508, 0, 0.7899], ["Au", "4i", 0.46, 0, 0.2687], ["Zn", "4i", 0.283, 0, 0.3439]], "relaxed_in": "r²SCAN", "starting_structure": "a calculated one from the Alexandria database"}, "values": {"sites": {"Au1": {"isomer_shift_mm_per_s": null, "quadrupole_splitting_mm_per_s": 0.95, "Vzz_1e21_V_per_m2": 8.8, "asymmetry": 0.28, "Vzz_axis": "at 55° to its shortest bond (to Zn)"}, "Au2": {"isomer_shift_mm_per_s": null, "quadrupole_splitting_mm_per_s": 0.31, "Vzz_1e21_V_per_m2": 2.86, "asymmetry": 0.3, "Vzz_axis": "along its bonds to Au and Mg"}, "Au3": {"isomer_shift_mm_per_s": null, "quadrupole_splitting_mm_per_s": 1.56, "Vzz_1e21_V_per_m2": 13.1, "asymmetry": 0.9, "Vzz_axis": "at 51° to its shortest bond (to Zn)"}, "Au4": {"isomer_shift_mm_per_s": null, "quadrupole_splitting_mm_per_s": -0.7, "Vzz_1e21_V_per_m2": -5.9, "asymmetry": 0.86, "Vzz_axis": "at 47° to its shortest bond (to Zn)"}}}, "ground_state": {"method": "r²SCAN", "program": "dft", "energy_above_hull_meV_per_atom": 3, "magnetic_order": "none"}, "notes_on_the_results": {"notes": ["The parameters are for atoms at rest. Velocities are for the γ ray of 77.3 keV. The splitting has the sign of eQVzz, for the ground level's tabulated quadrupole moment Q of +547 mb (Stone, IAEA, INDC(NDS)-0833, 2021). A site's number counts its element's sites in the structure's order.", "At Au1 the isomer shift comes out as +0.89 mm/s.", "At Au1, a coarser mesh of k-points changes the quadrupole splitting by 0.06 mm/s.", "At Au2 the isomer shift comes out as +0.69 mm/s.", "At Au2, a coarser mesh of k-points changes the quadrupole splitting by 0.06 mm/s.", "At Au3 the isomer shift comes out as +0.96 mm/s.", "At Au4 the isomer shift comes out as +0.71 mm/s.", "At Au4, a coarser mesh of k-points changes the quadrupole splitting by 0.06 mm/s.", "By Löwdin's projections in the DFT code, Au1's d orbitals hold 9.79 electrons, and dxy + dx²−y² − (dxz + dyz)/2 − dz² is −0.01, with z along the axis of Vzz; Au3's d orbitals hold 9.79 electrons, and dxy + dx²−y² − (dxz + dyz)/2 − dz² is −0.02, with z along the axis of Vzz; Au4's d orbitals hold 9.79 electrons, and dxy + dx²−y² − (dxz + dyz)/2 − dz² is +0.02, with z along the axis of Vzz. These counts move charge from anions to cations, so they compare only between sites with like neighbours, and to about 0.03 electron. A positive imbalance makes Vzz more positive, but uneven p orbitals, which aren't counted, often outweigh it.", "The isomer shift is against a source in Pt, from the density at the nucleus by a straight line that is fitted to the measured shifts of 12 sites. It misses those by nearly a fifth of their range, so the shift isn't given as a value."]}, "run_times": {"this_property": ["r²SCAN single point with electric field gradients (11 atoms, 1,024 k-points): 27 s on 16 vCPUs (Intel Xeon).", "r²SCAN single point with electric field gradients on a coarser k-mesh as a check (11 atoms, 512 k-points): 29 s on 4 vCPUs (Intel Xeon).", "r²SCAN single point (11 atoms, 512 k-points): 21 s on 16 vCPUs (AMD EPYC).", "Together these used 15 vCPU-minutes."]}}